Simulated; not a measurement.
{"formula": "K3YF6", "space_group": "P2_1/c", "property": "the optical frequencies, with the atoms that move in each", "method": {"name": "lattice dynamics at Γ, starting from the crystal as relaxed in r²SCAN0", "program": "our DFT code", "run_in": "r²SCAN0", "as_run": ["Our DFT code calculated the vibrations at Γ by perturbation theory in r²SCAN0, for the relaxed crystal. The force constants come from a coarser k-mesh than usual, and are corrected by the change that r²SCAN shows between the two."], "in_general": "The harmonic frequencies at the zone centre of the primitive cell are calculated in the ground state's own method and magnetic order, for a metal or an insulator. They leave out the longitudinal shift, anharmonicity and the rest of the zone, so they can't show that a crystal is stable. Against 15 or more crystals' measurements, r²SCAN's and HSE06's highest frequency was typically 2 or 3% off, more if soft. Our DFT code gives the force constants, or VASP the forces on displaced atoms, from which our own scripts take them. The scripts impose the crystal's symmetry and the acoustic sum rule, and find the modes."}, "notes": ["Our DFT code calculated the vibrations at Γ by perturbation theory in r²SCAN0, for the relaxed crystal. The force constants come from a coarser k-mesh than usual, and are corrected by the change that r²SCAN shows between the two."], "values": {"lowest_optical_vibration_at_Γ_in_cm⁻¹": 37, "highest_vibration_at_Γ_without_the_longitudinal_shift_in_cm⁻¹": 473}, "structure": {"cell": {"a": 6.274, "b": 6.543, "c": 10.797, "beta": 124.2}, "sites": [["K", "2a", 0, 0, 0], ["K", "4e", 0.2226, 0.0548, 0.7428], ["Y", "2d", 0.5, 0, 0.5], ["F", "4e", 0.171, 0.1789, 0.4493], ["F", "4e", 0.2506, 0.7332, 0.4225], ["F", "4e", 0.3968, 0.0641, 0.2758]], "relaxed_in": "r²SCAN0", "starting_structure": "a calculated one from the Materials Project"}, "notes_on_the_results": {"notes": ["Optical vibrations at Γ in cm⁻¹, each with the element that has the largest share of its kinetic energy: 37 (53% F), 44 (59% F), 50 (62% F), 56 (78% F), 72 (82% F), 76 (37% Y), 80 (73% K), 84 (39% K), 94 (60% K), 100 (61% F), 101 (71% F), 104 (60% F), 106 (86% K), 109 (69% K), 113 (53% K), 114 (53% K), 119 (67% K), 131 (48% F), 134 (72% F), 134 (62% K), 141 (71% K), 147 (51% K), 148 (67% K), 150 (72% K), 157 (50% F), 158 (51% F), 161 (51% K), 165 (49% F), 166 (44% K), 177 (56% K), 178 (44% F), 183 (45% K), 195 (74% F), 196 (74% F), 199 (89% F), 207 (63% F), 214 (100% F), 222 (100% F), 223 (56% F), 223 (87% F), 227 (94% F), 231 (59% F), 235 (51% F), 245 (99% F), 250 (74% F), 370 (100% F), 379 (100% F), 382 (100% F), 383 (75% F), 387 (74% F), 391 (73% F), 406 (99% F), 406 (72% F), 411 (73% F), 423 (69% F), 471 (100% F), 473 (100% F). In a polar crystal these are the transverse frequencies.", "Each element's frequency in cm⁻¹, if one of its atoms moved in every primitive cell, all in step, with the other atoms held, as a root mean square over sites and directions: K 139, Y 240 and F 261. The root mean square of all the frequencies at Γ, with the three acoustic ones as zero, is 229 cm⁻¹."]}, "run_times": {"this_calculation": ["Our DFT code, r²SCAN0 DFPT Γ-point phonons with their ground state (20 atoms, 12 k-points): 24 min on 16 vCPUs (AMD EPYC).", "Our DFT code, r²SCAN DFPT Γ-point phonons with their ground state, 2 runs (20 atoms): 22 s (24 k-points) and 37 s (12 k-points) on 16 vCPUs.", "Together these used 6.7 vCPU-hours."]}}